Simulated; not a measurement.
{"formula": "RhPd3As2", "space_group": "Ibam", "property": "electric field gradients and quadrupole couplings", "method": {"name": "r²SCAN", "program": "dft", "known_error": "In our tests on 74 crystals, 83 quadrupole couplings of various elements lay typically 10% from the measured ones, and within 25% four times in five, though small ones can be far off."}, "notes": ["The gradients are for atoms at rest. Vzz is the tensor's principal value of largest size. A coupling is the size of eQVzz/h, for the isotope's tabulated quadrupole moment Q (Stone, IAEA, INDC(NDS)-0833, 2021). A site's number counts its element's sites in the structure's order."], "caution": "Some of these results are doubtful; see the notes after them.", "structure": {"cell": {"a": 5.546, "b": 12.351, "c": 5.551}, "sites": [["Rh", "4a", 0, 0, 0.25], ["Pd", "4b", 0.5, 0, 0.25], ["Pd", "8j", 0.2431, 0.1815, 0], ["As", "8j", 0.2331, 0.8753, 0]], "relaxed_in": "r²SCAN", "starting_structure": "a calculated one from the Alexandria database"}, "values": {"sites": {"Rh": {"Vzz_1e21_V_per_m2": 1.9, "asymmetry": 0.22}, "Pd1": {"Vzz_1e21_V_per_m2": null}, "Pd2": {"Vzz_1e21_V_per_m2": null}, "As": {"Vzz_1e21_V_per_m2": -9.91, "asymmetry": 0.21, "Vzz_axis": "at 17° to its shortest bond (to Pd)", "isotope": "75As", "quadrupole_coupling_size_MHz": 74.5, "highest_NQR_line_MHz": 37.5}}}, "ground_state": {"method": "r²SCAN", "program": "dft", "energy_above_hull_meV_per_atom": 46, "magnetic_order": "none"}, "notes_on_the_results": {"notes": ["In 10²¹ V/m², Vzz comes out as +3.76 (asymmetry 0.54) at Pd1 and −2.02 (asymmetry 0.28) at Pd2. That isn't given as a value, since it's what is left of large parts that cancel, on which our codes have disagreed.", "By Löwdin's projections, As's p orbital along the axis of Vzz holds 1.21 electrons, and the two across it 1.13 each on average. These counts move charge from anions to cations, so they compare only between sites with like neighbours, and to about 0.03 electron. In our tests an imbalance of under 0.2 electron followed the gradient poorly.", "At Rh, a coarser mesh of k-points may change the gradient by up to a quarter, or by 0.04 × 10²¹ V/m² where it is small."]}, "run_times": {"this_property": ["r²SCAN single point with electric field gradients, 2 runs (12 atoms): 15 s (480 k-points) and 32 s (972 k-points) on 16 vCPUs (Intel Xeon).", "r²SCAN single point (12 atoms, 480 k-points): 22 s on 16 vCPUs (Intel Xeon).", "Together these used 18 vCPU-minutes."]}}